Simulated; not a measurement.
{"formula": "AsS", "space_group": "Pbcn", "property": "point defect", "of": {"defect": "P on S's site", "site": ["S", "8d", 0.1161, 0.0672, 0.666]}, "method": {"name": "HSE06 supercell at one k-point, with the atoms held where r²SCAN+rVV10 left them after a search in PBEsol, and corrected for its size", "program": "VASP 6.6.1, with our DFT code for the band gap and the permittivities, and pydefect 0.10.1 for the correction"}, "notes": ["Charges from +1 to −1 were calculated, in a supercell of 128 atoms whose images lie 12.8 Å apart. There, at one mean-value k-point, away from Γ, VASP relaxed twelve defect structures with PBEsol, and then, with r²SCAN+rVV10, the best at each charge that the defect held. A relaxation stops, often at its first step in the second functional, once it is predicted to gain under 4 meV more in the first or 8 meV in the second, and that gain is counted. One that runs out of steps may have up to 50 meV left. The size correction (after Kumagai and Oba) uses a static permittivity of 8.9 to 16.7 by axis. Of three sites it is on the one that is lowest at a charge of −1, by 0.21 and 0.22 eV in PBEsol. Its other charges were started only there, and on another site its levels may differ. Of the four sites that S has, only three were calculated.", "Only the nearest neighbours are listed, so longer bonds may be left out."], "caution": "The crystal's structure or ground state is in some doubt; see the notes after the results.", "values": {"host_band_gap_eV": 1.21, "stable_charges": [1, -1], "transition_levels": [{"charges": "+1/-1", "above_valence_band_eV": 0.19, "below_conduction_band_eV": 1.02}]}, "structure": {"cell": {"a": 7.481, "b": 10.343, "c": 18.463}, "sites": [["As", "8d", 0.1215, 0.1419, 0.202], ["As", "8d", 0.1283, 0.3723, 0.7936], ["As", "8d", 0.13, 0.0904, 0.9069], ["As", "8d", 0.1363, 0.393, 0.0338], ["S", "8d", 0.1124, 0.3903, 0.5431], ["S", "8d", 0.1161, 0.0672, 0.666], ["S", "8d", 0.1339, 0.1153, 0.4487], ["S", "8d", 0.1354, 0.4175, 0.3257]], "relaxed_in": "r²SCAN+rVV10", "starting_structure": "a calculated one from the Open Quantum Materials Database"}, "ground_state": {"method": "r²SCAN+rVV10", "program": "our DFT code", "energy_above_hull_meV_per_atom": 24, "magnetic_order": "none"}, "notes_on_the_results": {"notes": ["VASP then ran HSE06 on two of the defect's structures and on the perfect cell, with the atoms held. Those are the states that were stable in r²SCAN or might become so, and the hybrid hasn't tested any other charge. The valence-band top is the perfect cell's highest level, moved by r²SCAN's step from its k-point to the true top, and the gap of 1.2 eV is HSE06's by our DFT code.", "As the Fermi level rises through the gap, the defect's charge goes from +1 to −1. (+1/−1) lies 0.19 eV above the valence-band top and 1.02 eV below the conduction-band bottom. It takes more than one electron at once (negative U), and there the charge 0 lies 0.13 eV higher by a hydrogen-like estimate.", "Counting from the valence-band top, the study from r²SCAN+rVV10's energies, in the same gap, has (+1/−1) at 0.11 eV.", "At a charge of −1, it has 3 As at 2.32 to 2.47 Å, where S had 2 As at 2.26 to 2.29 Å. At a charge of +1, it has 1 S at 2.13 Å and 2 As at 2.34 Å, where S had 2 As at 2.26 to 2.29 Å, and lies 1.0 Å off the site, and one As atom has moved 0.7 Å away from the defect's site.", "The remaining notes are on the crystal's structure and ground state.", "The crystal lies 24 meV per atom above another structure of this formula, a measured one (COD 4102905) in space group P2_1/c, made of separate As₄S₄ molecules.", "At its size, the gap in r²SCAN+rVV10 is typically 20 to 40% too narrow, by our tests, and can be under half the real one."], "on_the_method": {"known_error": "Only two deep acceptors' levels were checked, which were 0.06 and 0.13 eV deeper than measured."}}, "run_times": {"this_property": ["Our DFT code, r²SCAN single point, 2 runs (64 atoms): 16 s (8 k-points) and 33 s (30 k-points) on 16 vCPUs (AMD EPYC).", "Our DFT code, r²SCAN single point with band energies, 5 runs (64 atoms): from 25 s (24 k-points, bands at 4 k-points) to 57 s (24 k-points, bands at 36 k-points) on 16 vCPUs (AMD EPYC), summing to 2.8 min.", "Our DFT code, HSE06 single point with band energies (64 atoms, 4 k-points, bands at 1 k-point): 9.2 min on 32 vCPUs (AMD EPYC).", "Our DFT code, r²SCAN DFPT Γ-point phonons, permittivity and Born charges with their ground state (64 atoms, 30 k-points, further k-points of its own for the field's response): 17 min on 16 vCPUs (AMD EPYC).", "pydefect, finite-size charge corrections, 13 runs: 3 to 5 s each on 4 vCPUs (AMD EPYC), summing to 41 s.", "Its runs, timed or not, include those on the perfect crystal, and the semilocal search for the defect's structures."]}}